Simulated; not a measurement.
{"formula": "Fr2TlEuF6", "space_group": "Fm-3m", "property": "relaxed structure and formation energy", "method": {"name": "r²SCAN", "program": "our DFT code", "known_error": "On oxides and halides in our tests, it missed measured formation enthalpies by 0.07 eV per atom and volumes by 1% on average."}, "notes": ["DFT took every step of the relaxation. No distortion of lower symmetry was looked for, except any that an order of spins or orbitals brings, so the crystal may be unstable against one.", "The values with spin–orbit coupling rest on a further run, with no atom moved and the spins started along c. All the others leave it out. In our tests on six compounds, our DFT code and VASP differed by 0.01 eV per atom on average in the coupling's effect on the formation energy.", "The hull is built from a list of measured and predicted phases of these elements, in the same method. Most of those were relaxed by a learned potential and then loosely by DFT, which in a few left the potential's cell as it was.", "Our list of phases has no other structure of this formula, so none was compared.", "Nearly all the compounds of Fr from which the hull is built are copies of like elements' compounds, so a missing competing phase is likelier than usual.", "r²SCAN puts Eu's filled 4f levels too high, which narrows the gap of a compound of divalent Eu or closes it, and its volume can be 5% too small. It also binds trivalent Eu too weakly, by about 0.6 eV for each Eu atom beyond its usual error, in our test against measurement.", "Francium has no stable isotope, so this crystal is radioactive.", "Its gap is called direct or indirect in the zone of the magnetic cell, which is twice as large as the crystal's primitive cell and folds its bands.", "Beside the open 4f shell of trivalent Ce, Eu or Yb, the gap in r²SCAN usually opens at the 4f levels, and was 4 to 8 times too narrow in our tests on five oxides.", "r²SCAN can choose the wrong magnetic order, or give one to a crystal that really has none."], "caution": "Some of these results are doubtful; see the notes after them.", "values": {"formation_energy_eV_per_atom": -3.11, "energy_above_hull_meV_per_atom": 0, "band_gap_eV": 0.61, "gap_is_direct": false, "least_direct_gap_eV": 0.67, "density_g_per_cm3": 6.51, "volume_Å3_per_atom": 23.37, "magnetic_order": "antiferromagnetic", "kind_of_order_is_decided_in_this_method": false, "net_moment_μB_per_formula_unit": 0.0, "formation_energy_with_spin_orbit_eV_per_atom": -3.097, "band_gap_with_spin_orbit_eV": 0.6, "dimensions_of_bonding": 3, "is_polar": false, "nearest_neighbours_Å": {"Eu–F": 2.22, "Tl–F": 2.66, "Fr–F": 3.46}, "neighbours": {"Fr": "12 F at 3.46 Å [FrF₁₂ cuboctahedron]", "Tl": "6 F at 2.66 Å [TlF₆ octahedron]", "Eu": "6 F at 2.22 Å [EuF₆ octahedron]", "F": "1 Eu at 2.22 Å, 1 Tl at 2.66 Å and 4 Fr at 3.46 Å"}, "lowest_mixture_of_other_formulas": [{"formula": "Fr2TlF3", "space_group": "Cmcm", "share_of_atoms": 0.4, "formation_energy_eV_per_atom": -2.475, "structure_is_by_analogy": true}, {"formula": "Eu2F5", "space_group": "C2/c", "share_of_atoms": 0.35, "formation_energy_eV_per_atom": -4.216, "structure_is_from": "our own calculations"}, {"formula": "Fr3TlF6", "space_group": "P2_1/c", "share_of_atoms": 0.167, "formation_energy_eV_per_atom": -2.595, "structure_is_by_analogy": true}, {"formula": "FrTlF3", "space_group": "Fm-3m", "share_of_atoms": 0.083, "formation_energy_eV_per_atom": -2.421, "structure_is_by_analogy": true}], "energy_above_that_mixture_meV_per_atom": -10}, "structure": {"cell": {"a": 9.778}, "sites": [["Fr", "8c", 0.25, 0.25, 0.25], ["Tl", "4a", 0, 0, 0], ["Eu", "4b", 0.5, 0.5, 0.5], ["F", "24e", 0.2725, 0, 0]], "relaxed_in": "r²SCAN", "before_relaxation": {"source": "a guess, made by putting other elements into another crystal's structure, with its cell estimated from like compounds, by learned potentials and a fit to DFT's volumes", "space_group": "Fm-3m", "cell": {"a": 9.846}, "sites": [["Fr", "8c", 0.25, 0.25, 0.25], ["Tl", "4a", 0, 0, 0], ["Eu", "4b", 0.5, 0.5, 0.5], ["F", "24e", 0.2706, 0, 0]]}}, "notes_on_the_results": {"notes": ["The lowest orders that were compared lie within 1 meV per magnetic atom of each other, so in this method the crystal would order only below about 10 K, if at all, unless other pairs of spins couple more strongly.", "Through its 6 F, Tl shares corners with 6 Eu. Through its 6 F, Eu shares corners with 6 Tl. That count leaves out Fr.", "The formation energy is relative to bcc Fr (a calculated form, as the solid has never been made), hcp Tl, distorted bcc Eu (antiferromagnetic in r²SCAN) and F₂ molecules.", "The relaxed crystal is itself among the listed phases, one built by analogy with a form of Cs₂TlYF₆.", "Its Eu has a moment of about 6 μB, which marks it as trivalent, or nearly so. The real trivalent ion has no moment in its ground state, since its orbital moment, which is left out here, cancels its spin. r²SCAN also puts its one empty majority-spin 4f level at or just above the Fermi level, which closes any real gap or makes it far too narrow.", "The magnetic order is undecided, since the lowest states are too close to rank with confidence.", "A distortion to a lower symmetry shifts atoms by up to 0.06 Å, which is averaged out in the structure that is given.", "Spin–orbit coupling changes the gap by at most a third, and on average narrows the direct gaps by under a third of the least one, so the bands are taken not to be inverted by it."]}, "run_times": {"relaxation_and_ground_state": ["Our DFT code, r²SCAN single point, 14 runs (spin-polarised): from 26 s (10 atoms, 4×4×4 k-mesh, light settings) to 2.8 min (20 atoms, 54 k-points, light settings) on 4 vCPUs (Intel Xeon), summing to 12 min.", "Our DFT code, r²SCAN single point, 5 runs (20 atoms, spin-polarised): from 21 s (64 k-points, light settings) to 65 s (96 k-points) on 16 vCPUs (Intel Xeon), summing to 3.3 min.", "Our DFT code, r²SCAN relaxation, 3 runs (spin-polarised): from 49 s (10 atoms, 6×6×6 k-mesh, 4 steps) to 1.8 min (20 atoms, 49 k-points, 7 steps) on 16 vCPUs (Intel Xeon), summing to 4.2 min.", "Our DFT code, r²SCAN single point with band energies, 3 runs (20 atoms, spin-polarised): from 65 s (36 k-points, bands at 11 k-points) to 4.4 min (96 k-points, bands at 97 k-points) on 16 vCPUs (Intel Xeon), summing to 8.2 min.", "Our DFT code, r²SCAN+SOC single point with band energies, 2 runs (20 atoms, 36 k-points): 7.8 min (bands at 11 k-points) and 46 min (with a search for the band edges over many further k-points) on 16 vCPUs (Intel Xeon).", "Together these used 19 vCPU-hours."]}}